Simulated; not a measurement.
{"formula": "Sr3Sn2As4", "space_group": "P2_1/c", "property": "relaxed structure and formation energy", "method": {"name": "r²SCAN+rVV10", "program": "dft", "known_error": "On compounds with a large volume per atom in our tests, it missed measured formation enthalpies by 0.06 eV per atom and volumes by 1.7% on average. Its competing phases and elements may have used any of our builds. Put on one zero, their energies agreed within 0.13 meV per atom in nine of ten, but about one magnetic run in fifty ended in another state."}, "notes": ["A learned potential took the relaxation's first steps, and DFT finished it. No distortion of lower symmetry was looked for, except any that an order of spins or orbitals brings, so the crystal may be unstable against one.", "The values with spin–orbit coupling rest on a further run, with no atom moved. All the others leave it out.", "The hull is built from a list of measured and predicted phases of these elements, in the same method. Most of those were relaxed by a learned potential and then loosely by DFT, which in a few left the potential's cell as it was.", "A label such as Sr1 counts that element's sites, in the structure's order."], "caution": "Some of these results are doubtful; see the notes after them.", "structure": {"cell": {"a": 7.716, "b": 19.201, "c": 7.724, "beta": 111.97}, "sites": [["Sr", "4e", 0.2119, 0.1824, 0.009], ["Sr", "4e", 0.2592, 0.0607, 0.511], ["Sr", "4e", 0.263, 0.5615, 0.5058], ["Sn", "4e", 0.2069, 0.6223, 0.0288], ["Sn", "4e", 0.3206, 0.7436, 0.9102], ["As", "4e", 0.0045, 0.0544, 0.7588], ["As", "4e", 0.0227, 0.6826, 0.2224], ["As", "4e", 0.4745, 0.1949, 0.7721], ["As", "4e", 0.4913, 0.0634, 0.2464]], "relaxed_in": "r²SCAN+rVV10", "before_relaxation": {"source": "a calculated one from the Materials Project", "space_group": "P2_1/c", "cell": {"a": 7.765, "b": 19.322, "c": 7.764, "beta": 111.98}, "sites": [["Sr", "4e", 0.2114, 0.1823, 0.0096], ["Sr", "4e", 0.2586, 0.0601, 0.511], ["Sr", "4e", 0.2632, 0.5616, 0.505], ["Sn", "4e", 0.2077, 0.6226, 0.0283], ["Sn", "4e", 0.3214, 0.7436, 0.9101], ["As", "4e", 0.0038, 0.0548, 0.7582], ["As", "4e", 0.0249, 0.6827, 0.222], ["As", "4e", 0.4749, 0.1951, 0.7727], ["As", "4e", 0.4919, 0.0635, 0.2476]]}}, "values": {"formation_energy_eV_per_atom": -0.987, "energy_above_hull_meV_per_atom": 0, "cohesive_energy_eV_per_atom": 3.77, "band_gap_eV": 0.91, "gap_is_direct": false, "least_direct_gap_eV": 1.04, "density_g_per_cm3": 5.01, "volume_Å3_per_atom": 29.48, "magnetic_order": "none", "formation_energy_with_spin_orbit_eV_per_atom": -0.986, "band_gap_with_spin_orbit_eV": 0.89, "least_direct_gap_with_spin_orbit_eV": 1.02, "dimensions_of_bonding": 3, "is_polar": false, "nearest_neighbours_Å": {"Sn–As": 2.57, "Sr–As": 3.12}, "neighbours": {"Sr1, Sr2 and Sr3": "6 As at 3.12 to 3.32 Å [SrAs₆ octahedron, angles 82 to 103°]", "Sn1": "3 As (1 at 2.57, 1 at 2.59 and 1 at 2.68 Å) and 1 Sn at 2.76 Å [SnAs₃, with angles of 110, 114 and 119°]", "Sn2": "3 As (1 at 2.63 and 2 at 2.65 Å) and 1 Sn at 2.76 Å [SnAs₃, with angles of 112 and 118°]", "As1 and As4": "1 Sn at 2.57 to 2.59 Å and 5 Sr at 3.12 to 3.22 Å", "As2 and As3": "2 Sn at 2.63 to 2.68 Å (90 to 94° apart) and 4 Sr at 3.21 to 3.32 Å"}, "shortest_distances_of_other_pairs_Å": {"Sr–Sn": 3.55}, "lowest_mixture_of_other_formulas": [{"formula": "Sr5Sn2As6", "space_group": "Pbam", "share_of_atoms": 0.722, "formation_energy_eV_per_atom": -1.099, "structure_is_from": "the Materials Project"}, {"formula": "SrSn2As2", "space_group": "R-3m", "share_of_atoms": 0.278, "formation_energy_eV_per_atom": -0.655, "structure_is_from": "the Materials Project"}], "energy_above_that_mixture_meV_per_atom": -11}, "notes_on_the_results": {"notes": ["Through its 6 As, Sr1 shares edges with 8 Sr and 1 Sn, and corners with 4 Sr (Sr–As–Sr 171 to 175°) and 8 Sn. Through their 6 As, Sr2 and Sr3 each share edges with 9 Sr and 2 Sn, and corners with 4 Sr (Sr–As–Sr 171 to 177°) and 4 Sn. Through its 3 As, Sn1 shares edges with 3 Sr, and corners with 8 Sr and 1 Sn (Sn–As–Sn 90°). Through its 3 As, Sn2 shares edges with 2 Sr, and corners with 8 Sr and 3 Sn (Sn–As–Sn 90 to 94°).", "The formation energy is relative to fcc Sr (ferromagnetic in r²SCAN+rVV10, unlike the real metal; the moments lower that metal by about 8 meV per Sr atom), grey Sn and grey As.", "Learned potentials relaxed some other structures of this formula and put them higher, and DFT didn't calculate them, so one may still be lower. The nearest is in space group C2/c, and is estimated to lie about 25 meV per atom higher.", "The relaxed crystal is itself among the listed phases, one from the Materials Project, and the Materials Project or the COD lists a sample in its space group.", "No moments survive from a start with parallel spins.", "The band gap is indirect, from Γ to the zone-boundary point k = (0.5, 0, −0.5). The least direct gap lies at Γ. Here k is in the reciprocal axes of the conventional cell.", "At its size, the gap in r²SCAN+rVV10 is typically 20 to 40% too narrow, by our tests, and can be under half the real one."]}, "run_times": {"relaxation_and_ground_state": ["The learned potential PET-MAD, first guess at the structure, which DFT may not use (36 atoms): 11 s on 4 vCPUs (Intel Xeon).", "r²SCAN+rVV10 single point, 3 runs (36 atoms): from 16 s (12 k-points) to 46 s (48 k-points) on 16 vCPUs (AMD EPYC), summing to 81 s.", "r²SCAN+rVV10 relaxation (36 atoms, 10 k-points, 5 steps): 23 s on 16 vCPUs (AMD EPYC).", "r²SCAN+rVV10 single point with band energies, 2 runs (36 atoms, 24 k-points): 30 s (bands at 10 k-points) and 71 s (bands at 63 k-points) on 16 vCPUs (AMD EPYC).", "r²SCAN+rVV10+SOC single point with band energies (36 atoms, 12 k-points, bands at 13 k-points): 85 s on 16 vCPUs (AMD EPYC).", "Together these used 78 vCPU-minutes."]}}